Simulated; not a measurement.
{"formula": "SrRhPuO6", "space_group": "P-31c", "property": "band gap", "method": {"name": "HSE06, without phonons or spin–orbit coupling", "program": "dft", "known_error": "We have no test on such magnets, and in our tests on four magnetic dioxides of actinides HSE06 missed the measured gap by 0.3 eV on average."}, "notes": ["Spin–orbit coupling, which is left out, splits a partly filled f shell, and may change this gap markedly.", "The remaining notes are on the crystal's structure and ground state.", "A partly filled 5f shell has several states in r²SCAN, and a calculation can end in one that is up to 0.1 eV per atom above the lowest, with another gap and another ranking of the magnetic orders.", "r²SCAN puts the filled 5f levels of plutonium too high and the empty ones too low, so the real gap may be much wider than r²SCAN's, as it was by 1.5 to 2 eV in our tests of three dioxides.", "r²SCAN can choose the wrong magnetic order, or give one to a crystal that really has none."], "caution": "The crystal's structure or ground state is in some doubt; see the notes after the results.", "values": {"band_gap_eV": 1.81, "gap_type": "indirect", "valence_top_at": "Γ", "conduction_bottom_at": "M", "least_direct_gap_eV": 1.91, "least_direct_gap_at": "Γ", "band_gap_with_spin_orbit_eV": null}, "structure": {"cell": {"a": 5.217, "c": 11.182}, "sites": [["Sr", "2b", 0, 0, 0], ["Rh", "2c", "1/3", "2/3", 0.25], ["Pu", "2d", "2/3", "1/3", 0.25], ["O", "12i", 0.0015, 0.359, 0.149]], "relaxed_in": "r²SCAN", "starting_structure": "a calculated one from the Alexandria database"}, "ground_state": {"method": "r²SCAN", "program": "dft", "energy_above_hull_meV_per_atom": 84, "band_gap_eV": 0.77, "band_gap_with_spin_orbit_eV": 0.61, "magnetic_order": "antiferromagnetic", "kind_of_order_is_decided_in_this_method": false}, "notes_on_the_results": {"notes": ["HSE06 with spin–orbit coupling isn't set up here for magnets. The change that the coupling makes in r²SCAN would leave a gap of 1.64 eV, but what it does to this partly filled shell there needn't hold in HSE06.", "The remaining notes are on the crystal's structure and ground state.", "The ground state's moments on plutonium are the spins alone, without the orbital moments that spin–orbit coupling brings. The real moments on plutonium, and their order, may be quite different, or they may vanish.", "The magnetic order is undecided, since the lowest states are too close to rank with confidence."]}, "run_times": {"this_property": ["HSE06 single point with band energies, 2 runs (18 atoms, 32 k-points, bands at 2 k-points, spin-polarised): 3.1 to 4.1 min each on 16 vCPUs (Intel Xeon).", "PBEsol+U single point, 6 runs (18 atoms, 12 k-points, spin-polarised): 23 s to 7.5 min each on 4 vCPUs (Intel Xeon), summing to 23 min.", "PBEsol+U search for the lowest filling of the orbitals (18 atoms, 12 k-points, spin-polarised, light settings): 51 s on 4 vCPUs (Intel Xeon).", "PBEsol+U single point, with its SCF unconverged, 2 runs (18 atoms, 12 k-points, spin-polarised): 88 s to 1.9 min each on 4 vCPUs (Intel Xeon).", "Together these used 3.7 vCPU-hours."]}}